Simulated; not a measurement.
{"formula": "KEuGeS4", "space_group": "P2_1", "property": "relaxed structure and ground state", "method": {"name": "r²SCAN", "program": "VASP 6.6.1", "in_general": "The crystal is relaxed with density functional theory in VASP, a plane-wave PAW code, using r²SCAN, a meta-GGA functional, with spin. DFT starts from a learned potential's guess (PET-MAD or PET-OMat) where that lies near the starting structure, and from the starting structure too where the guess goes far. A few collinear magnetic orders are tried wherever a moment survives, and the relaxation keeps the starting symmetry unless such an order lowers it. All this is at 0 K, for perfectly ordered crystals, without zero-point energy, spin–orbit coupling, a Hubbard U or long-range dispersion forces. VASP gives the energies, forces and stresses, and our own optimiser moves the atoms and the cell, with the stress corrected for the finite cutoff.", "caveats": ["r²SCAN can make the volume of a compound of divalent Eu 5% too small. It also binds trivalent Eu too weakly, by about 0.6 eV for each Eu atom beyond its usual error, in our test against measurement.", "The ground state's runs didn't search the filling of the open d or f shell, so a state of lower energy, perhaps with a gap, may have been missed."]}, "notes": ["r²SCAN can make the volume of a compound of divalent Eu 5% too small. It also binds trivalent Eu too weakly, by about 0.6 eV for each Eu atom beyond its usual error, in our test against measurement."], "caution": "Some of these results are doubtful; see the notes after them.", "structure": {"cell": {"a": 6.665, "b": 6.752, "c": 8.613, "beta": 107.41}, "sites": [["K", "2a", 0.2354, 0, 0.4359], ["Eu", "2a", 0.2664, 0.973, 0.9434], ["Ge", "2a", 0.2794, 0.5198, 0.1806], ["S", "2a", 0.0726, 0.5778, 0.9304], ["S", "2a", 0.0813, 0.5259, 0.3426], ["S", "2a", 0.4767, 0.2544, 0.7728], ["S", "2a", 0.4734, 0.2486, 0.2073]], "relaxed_in": "r²SCAN", "starting_structure": "a measured one from the Crystallography Open Database", "before_relaxation": {"space_group": "P2_1", "cell": {"a": 6.51, "b": 6.649, "c": 8.603, "beta": 107.8}, "sites": [["K", "2a", 0.2329, 0, 0.4361], ["Eu", "2a", 0.2698, 0.9822, 0.9475], ["Ge", "2a", 0.2792, 0.5165, 0.1792], ["S", "2a", 0.0729, 0.5746, 0.927], ["S", "2a", 0.0792, 0.5187, 0.3411], ["S", "2a", 0.4741, 0.2554, 0.7753], ["S", "2a", 0.4843, 0.2459, 0.2084]]}}, "values": {"volume_Å3_per_atom": 26.42, "density_g_per_cm3": 3.52, "formation_energy_eV_per_atom": -1.307, "cohesive_energy_eV_per_atom": 3.98, "band_gap_eV": 0.0, "magnetic_order": "ferromagnetic", "net_spin_moment_μB_per_formula_unit": 6.0, "largest_atomic_spin_moment_μB": 6.36}, "measured": ["Measured at 167 K: a = 6.510 Å, b = 6.649 Å, c = 8.603 Å and β = 107.80° (Evenson and Dorhout, Inorganic Chemistry, 2001; COD 4319635). The relaxed volume is 4.3% larger. In the measured cell, the relaxed fractional coordinates put every atom within 0.08 Å of its measured place."], "notes_on_the_results": {"notes": ["Relaxed KEuGeS₄: space group P2_1, 14 atoms in the primitive cell, 26.42 Å³ per atom, 3.52 g/cm³", "Neighbours: K has 8 S at 3.25 to 3.72 Å [1 more S at 4.38 Å]. Eu has 7 S at 2.85 to 2.99 Å. Ge has 4 S (1 at 2.19, 1 at 2.21 and 2 at 2.22 Å) [GeS₄ tetrahedron, angles 101 to 115°]. S1 has 1 Ge at 2.22 Å, 2 Eu at 2.87 and 2.95 Å and 1 K at 3.25 Å. S2 has 1 Ge at 2.19 Å, 1 Eu at 2.85 Å and 3 K (1 at 3.25, 1 at 3.38 and 1 at 3.72 Å). S3 and S4 have 1 Ge at 2.21 to 2.22 Å, 2 Eu at 2.89 to 2.99 Å and 2 K at 3.33 to 3.54 Å. The shortest Eu–Ge distance is 3.49 Å and K–Ge 3.87 Å.", "Formation energy: −1.307 eV per atom, from bcc K (space group Im-3m), distorted bcc Eu (space group Cmme, antiferromagnetic in r²SCAN), Ge (space group Fd-3m) and orthorhombic S₈ (space group Fddd).", "A moment of about 6 μB marks Eu as trivalent, or nearly so. The real trivalent ion has no moment in its ground state, since its orbital moment, which is left out here, cancels its spin. r²SCAN also puts its one empty majority-spin 4f level at or just above the Fermi level, which closes any real gap or makes it far too narrow.", "Magnetism: undecided, since the lowest states are too close to rank with confidence. One has opposed spins and no net moment, and the results here are for another, which is ferromagnetic, with a net moment of 6.00 μB per formula unit (μ₀M = 0.378 T). The moments within atomic spheres, whose radii are about 0.4 of each atom's shortest bond and so grow with it, are Eu 6.36, S1 −0.08, S2 −0.06, S3 −0.08, S4 −0.08 μB.", "This is the lowest state found from ten collinear starts. On the structure relaxed from parallel spins, rougher runs with fewer k-points give the states these energies in meV per Eu, by the share of Eu–Eu pairs that are opposed: parallel, 0; none at 4.50 Å, none at 5.20 Å, none at 6.66 Å and all at 8.13 Å, +0.1; half at 4.50 Å, half at 5.20 Å, none at 6.66 Å and half at 8.13 Å, +3.9; half at 4.50 Å, half at 5.20 Å, all at 6.66 Å and half at 8.13 Å, +4.8; all at 4.50 Å, all at 5.20 Å, none at 6.66 Å and none at 8.13 Å, +6.9. With the full k-points, and relaxed only where that promised a gain, the best other state lies 1.1 meV per Eu higher. The list leaves out further states, from +5.3 up.", "Band gap (r²SCAN): none, or under 0.05 eV, as the valence and conduction bands touch or nearly do. The density of states at the Fermi level, averaged over about 0.1 eV, is 0.26 per eV per atom. Its spin polarisation is 98%, in favour of the majority spin. It is a half-metal: the minority spin has a gap of 3.19 eV, with the Fermi level 0.11 eV above the gap's lower edge. But r²SCAN puts europium's filled 4f states too high, which often closes a gap, and makes what is said of the two spins unreliable. The electrons here nearly fill whole bands, so the real crystal may well be a semiconductor."], "on_the_method": {"caveats": ["A moment of about 6 μB marks Eu as trivalent, or nearly so. The real trivalent ion has no moment in its ground state, since its orbital moment, which is left out here, cancels its spin. r²SCAN also puts its one empty majority-spin 4f level at or just above the Fermi level, which closes any real gap or makes it far too narrow.", "The density of states at the Fermi level, averaged over about 0.1 eV, is 0.26 per eV per atom. Its spin polarisation is 98%, in favour of the majority spin. It is a half-metal: the minority spin has a gap of 3.19 eV, with the Fermi level 0.11 eV above the gap's lower edge. But r²SCAN puts europium's filled 4f states too high, which often closes a gap, and makes what is said of the two spins unreliable."]}}, "run_times": {"this_calculation": ["VASP, r²SCAN single point (14 atoms, 18 k-points, spin-polarised, light settings): 7.0 min on 4 vCPUs (Intel Xeon).", "VASP, r²SCAN single point, 16 runs (spin-polarised): from 6.0 min (14 atoms, 72 k-points, light settings) to 43 min (28 atoms, 60 k-points) on 16 vCPUs, summing to 4.9 h.", "The learned potential PET-OMat, finite-difference Hessian to precondition DFT's relaxation (14 atoms): 10 s on 4 vCPUs (AMD EPYC).", "VASP, r²SCAN relaxation (14 atoms, 60 k-points, spin-polarised, 4 steps): 24 min on 16 vCPUs (AMD EPYC).", "VASP, r²SCAN single point with band energies (14 atoms, 120 k-points, bands at 219 k-points, spin-polarised): 57 min on 16 vCPUs (Intel Xeon).", "Together these used 101 vCPU-hours."]}}